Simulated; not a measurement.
{"formula": "CaInTe2", "space_group": "P4/mmm", "property": "orbital make-up of the electronic states", "method": {"name": "r²SCAN+rVV10, with Löwdin's projections of the states", "program": "our DFT code", "known_error": "In our tests on 61 crystals, our DFT code and VASP agreed within 0.05 eV on a centre and 1 point on a share nine times in ten, but another choice of orbitals often changes a share by 10 to 60% of itself, and typically moves a centre by 0.1 eV, or by 0.3 for an early metal's d and 0.7 for a metal's p."}, "notes": ["Our DFT code projects the states on free atoms' orbitals, made orthogonal by Löwdin's method, and our own script averages over energy, so counts and shares are approximate.", "A shell's centre is the mean energy of the middle 80% of its filled states, over all its element's atoms, and its marks are the means around their 10% and 90% points. Its count includes its share of the bonds, so a formally empty shell has one too.", "Energies are from the Fermi level, and states are counted down to −17 eV. A shell may have gaps between its marks, so its centre is a mean and needn't be a level. Weight in a distant band can pull a mark far out, and the centre too.", "Densities of states are of both spins, and are converged to about 5%, except beside narrow peaks and in dips. Those at the Fermi level are averaged over about 0.1 eV, so beside a steep edge they take in its tail.", "The rest of the states lies in shells that aren't named, such as most elements' outer s, or in no orbital, as between the atoms. Most metals' empty p shells aren't projected on, so their neighbours' counts and shares take in part of that weight.", "The empty d shell of Ca is projected on for the shares, and not for the counts.", "The d shell of Ca is wide enough to take in part of the neighbours' states, so its weight at the Fermi level can be too high.", "These states are calculated without spin–orbit coupling, which would split In 5p and Te 5p."], "structure": {"cell": {"a": 4.416, "c": 6.378}, "sites": [["Ca", "1a", 0, 0, 0], ["In", "1d", 0.5, 0.5, 0.5], ["Te", "1b", 0, 0, 0.5], ["Te", "1c", 0.5, 0.5, 0]], "relaxed_in": "r²SCAN+rVV10", "starting_structure": "a calculated one from the Alexandria database"}, "values": {"filled_shells": {"In 5s": {"electrons_per_atom": 1.5, "centre_eV": -4.7, "lower_mark_eV": -8.2, "upper_mark_eV": -0.5}, "In 5p": {"electrons_per_atom": 1.6, "centre_eV": null, "lower_mark_eV": null, "upper_mark_eV": -1.4}, "Te 5s": {"electrons_per_atom": 1.8, "centre_eV": -11.28, "lower_mark_eV": -11.9, "upper_mark_eV": -9.3}, "Te 5p": {"electrons_per_atom": 4.8, "centre_eV": -2.74, "lower_mark_eV": -4.8, "upper_mark_eV": -1.5}}, "states_at_the_fermi_level_per_eV_per_atom": 0.28, "mean_states_per_eV_per_atom_in_ranges_from_the_fermi_level": {"−1.5 to 0 eV": 0.21, "−0.3 to 0 eV": 0.24, "0 to 0.3 eV": 0.33, "0 to 1.5 eV": 0.17}, "shares_at_the_fermi_level_percent": {"Te 5p": 40, "In 5s": 35, "In 5p": 13, "Ca 3d": 6, "Te 5s": 2, "the rest": 3}, "states_at_the_fermi_level_per_eV_per_atom_of_its_element": {"Ca 3d": 0.063, "In 5s": 0.4, "In 5p": 0.15, "Te 5s": 0.011, "Te 5p": 0.23}}, "ground_state": {"method": "r²SCAN+rVV10", "program": "our DFT code", "energy_above_hull_meV_per_atom": 58, "magnetic_order": "none"}, "notes_on_the_results": {"notes": ["Part of In 5p lies far down, among the s bands, which pull its lower mark down to −11.5 eV, and can pull its centre too, which comes out at −4.78 eV, so neither is given as a value.", "Within 1.5 eV of the Fermi level the density of states, per eV and atom and averaged over about 0.1 eV, is highest (0.86) at the lower end of that range. Within 1.5 eV of the Fermi level it is lowest (0.009) at +1.30 eV.", "The remaining notes are on the crystal's structure and ground state.", "The crystal's relaxation began in space group P4mm with 4 atoms in the primitive cell, and ended within 0.03 Å of the higher symmetry of space group P4/mmm."]}, "run_times": {"this_property": ["Our DFT code, r²SCAN+rVV10 single point with density of states, 2 runs (4 atoms, 384 k-points, 2,475-point k-mesh for the density of states): 25 to 30 s each on 4 vCPUs (AMD EPYC).", "Of these, the runs added for the analysis of the shells (methods run: r²SCAN+rVV10) used 1.7 vCPU-minutes.", "Of these, the runs added for the analysis of the Fermi level (methods run: r²SCAN+rVV10) used 2.0 vCPU-minutes.", "A calculation may also rest on runs that weren't added for it."]}}